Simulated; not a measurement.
{"formula": "C8H7BF4O2Si", "space_group": "P-1", "property": "band gap", "method": {"name": "HSE06, without phonons or spin–orbit coupling, but for the values that name the coupling", "program": "dft", "known_error": "In our tests on crystals of molecules or rare-gas atoms, HSE06's gap was 2 to 4.6 eV narrower than our G₀W₀'s and 3.8 narrower than one measured band gap, though 0.3 above one edge of absorption."}, "notes": ["Coordinates of k are in the reciprocal axes of the conventional cell."], "structure": {"cell": {"a": 6.896, "b": 8.09, "c": 9.131, "alpha": 84.35, "beta": 88.15, "gamma": 83.45}, "sites": [["H", "2i", -0.0176, 0.2218, 0.0972], ["H", "2i", 0.0356, 0.0263, 0.202], ["H", "2i", 0.1468, 0.0629, 0.0272], ["H", "2i", 0.3592, 0.9119, 0.7197], ["H", "2i", 0.4285, 0.9951, 0.8801], ["H", "2i", 0.4877, 0.9243, 0.2931], ["H", "2i", 0.4978, 0.6467, 0.0494], ["Si", "2i", 0.3051, 0.1958, 0.2134], ["B", "2i", 0.3706, 0.5064, 0.1997], ["C", "2i", 0.0976, 0.1211, 0.1267], ["C", "2i", 0.1697, 0.3399, 0.6407], ["C", "2i", 0.1853, 0.2399, 0.5247], ["C", "2i", 0.2151, 0.5033, 0.6164], ["C", "2i", 0.2477, 0.2995, 0.3869], ["C", "2i", 0.2737, 0.5658, 0.477], ["C", "2i", 0.2927, 0.4664, 0.3614], ["C", "2i", 0.4783, 0.9611, 0.7711], ["O", "2i", 0.3724, 0.3707, 0.1175], ["O", "2i", 0.4359, 0.6514, 0.1474], ["F", "2i", 0.1096, 0.2827, 0.774], ["F", "2i", 0.1373, 0.0835, 0.5511], ["F", "2i", 0.2018, 0.5992, 0.7279], ["F", "2i", 0.3126, 0.7253, 0.4601]], "relaxed_in": "r²SCAN+rVV10", "starting_structure": "a measured one from the Crystallography Open Database"}, "values": {"band_gap_eV": 4.55, "gap_type": "indirect, but nearly direct", "valence_top_at": "zone-boundary point k = (0.5, 0.5, 0)", "conduction_bottom_at": "zone-boundary point k = (0.5, 0, 0)", "least_direct_gap_eV": 4.58, "least_direct_gap_at": "zone-boundary point k = (0.5, 0.5, 0)", "band_gap_with_spin_orbit_eV": 4.55}, "ground_state": {"method": "r²SCAN+rVV10", "program": "dft", "energy_above_hull_meV_per_atom": 436, "band_gap_eV": 3.73, "magnetic_order": "none"}, "notes_on_the_results": {"notes": ["Spin–orbit coupling doesn't change the gap in r²SCAN on this structure, and so is taken not to change HSE06's.", "The remaining notes are on the crystal's structure and ground state.", "Its volume ends 6% smaller than in the measured structure from which it began. The calculation leaves out thermal and zero-point expansion."]}, "run_times": {"this_property": ["HSE06 single point with band energies (46 atoms, 12 k-points, bands at 6 k-points): 22 s on 16 vCPUs (AMD EPYC).", "r²SCAN single point, 2 runs (46 atoms): 8 s (24 k-points) and 15 s (80 k-points) on 16 vCPUs (AMD EPYC).", "r²SCAN single point with band energies, 3 runs (46 atoms, 24 k-points): from 9 s (bands at 15 k-points) to 18 s (bands at 85 k-points) on 16 vCPUs (AMD EPYC), summing to 39 s.", "r²SCAN+SOC single point with band energies (46 atoms, 24 k-points, with a search for the band edges over many further k-points): 20 s on 16 vCPUs (AMD EPYC).", "Together these used 28 vCPU-minutes.", "Of these, the runs added for a study of the band edges with spin–orbit coupling (methods run: r²SCAN, r²SCAN+SOC) used 22 vCPU-minutes.", "A calculation may also rest on runs that weren't added for it."]}}